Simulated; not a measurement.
{"formula": "SrZnO2", "space_group": "Pnma", "property": "a calculation that gave no result", "of": {"calculation": "a search for hops corrected by DFT", "settings": {"ion": "O", "by": "vacancy", "directions": 1}}, "method": {"name": "a search for hops corrected by DFT, for the crystal as relaxed in r²SCAN", "program": "UPET 0.3.1, and the DFT code"}, "notes": ["The remaining notes are on the crystal's structure and ground state.", "The gap in r²SCAN is typically 20 to 30% too narrow, by our tests."], "caution": "The crystal's structure or ground state is in some doubt; see the notes after the results.", "structure": {"cell": {"a": 5.818, "b": 3.337, "c": 11.331}, "sites": [["Sr", "4c", 0.1924, 0.25, 0.1311], ["Zn", "4c", 0.2935, 0.25, 0.8689], ["O", "4c", 0.049, 0.25, 0.7418], ["O", "4c", 0.2619, 0.25, 0.4585]], "relaxed_in": "r²SCAN", "starting_structure": "a measured one from the Crystallography Open Database"}, "ground_state": {"method": "r²SCAN", "program": "dft", "energy_above_hull_meV_per_atom": 0, "magnetic_order": "none"}, "notes_on_the_results": {"notes": ["No barrier is given for O by vacancies, since one candidate hop was only screened, and not followed to its saddle, and the learned potential errs too much for this defect to be sure that this hop isn't the lowest. The search ran in the learned potential PET-MAD, in a supercell of 64 atoms that repeats every 8.9 Å, with the crystal's lattice held. The vacancy is made by removing O²⁻, against a uniform background charge. As the potential relaxes it in this supercell, without DFT, the vacancy is lowest at O2. It is 0.19 eV higher at O1. In r²SCAN, O1 is the lowest, and O2 is 0.20 eV higher. As DFT relaxed O2, an atom moved 0.8 Å, so its energy may be another form's. As DFT relaxed O1, an atom moved 1.0 Å, so its energy may be another form's. Energies are counted from the vacancy's lowest form, and the potential's values, in the same supercell, are in brackets. Those come from structures that the potential relaxed and DFT didn't. The vacancy's hops calculated in r²SCAN are one from O2 to O2, of 3.60 Å, with its saddle at 0.89 eV (2.33); one from O1 to O1, of 3.34 Å along b, at 0.92 eV (2.47); one from O1 to O1, of 2.92 Å in the ac plane, at 0.93 eV (2.44). The potential's own energies, on structures that it relaxed and DFT didn't, give 2.33 eV in this supercell. Taken as they stand, DFT's give a path along b at 0.89 eV. That figure fails a check, so it may be far off, and doesn't count as a value. The potential's own figures are also in doubt, since the top of a hop that may decide the barrier changes from 2.47 to 1.29 eV between supercells of 64 and 256 atoms. So large a fall of the potential's barrier probably isn't an effect of the cell's size. In 16 of 18 such falls that we tested, the saddle had slid off as it was relaxed again in the larger cell. Within one search, any second potential only recalculates the energies, with no atom moved, and its figures aren't given here.", "The remaining notes are on the crystal's structure and ground state.", "Learned potentials relaxed some other structures of this formula and put them higher, and DFT didn't calculate them, so one may still be lower."]}, "run_times": {"this_calculation": ["The learned potential PET-MAD, relaxations and nudged elastic bands for a vacancy's hops (63 atoms, at least 8 paths, minima and saddles relaxed again with 255 atoms): 13 min on 16 vCPUs (AMD EPYC).", "The learned potential PET-MAD, finite-difference Hessian to precondition DFT's steps, 5 runs (63 atoms): 36 to 77 s each on 4 vCPUs, summing to 4.9 min.", "r²SCAN single point, 27 runs (63 atoms, 1 k-point, charged cell): 27 to 62 s each on 4 vCPUs, summing to 19 min.", "Together these used 5.1 vCPU-hours."]}}